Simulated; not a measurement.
{"formula": "Mg2GeO4", "space_group": "Fd-3m", "property": "point defect", "of": {"defect": "Sb on Ge's site"}, "method": {"name": "r²SCAN supercell at one k-point, searched from several starting structures in PBEsol, relaxed in VASP, given its energies by single points in our DFT code, corrected for its size, and set against HSE06's band edges", "program": "VASP 6.6.1 for the supercells' structures, with our DFT code for their energies, our DFT code for the band edges and the permittivity, and pydefect 0.10.1 for the correction", "known_error": "Twenty donors' levels were 0.15 eV from measured ones on average, but the seven deeper than 0.1 eV were 0.4 off and the worst 1.4; formation energies were 0.5 eV off for Schottky and Frenkel pairs, nearly all in halides, and a like calculation of neutral oxygen vacancies was 0.8 eV off. All those tests but the oxygen vacancies' had VASP's energies for the supercells, and not our DFT code's. The cells weren't relaxed again in our DFT code, which would usually change the energies only slightly. A capture's relaxation and emission peak are more sensitive to that."}, "notes": ["Charges from +1 to −1 were calculated, in a supercell of 84 atoms whose images lie 10.1 Å apart. There, at one mean-value k-point, away from Γ, VASP relaxed eight defect structures with PBEsol, and then, with r²SCAN, the best at each charge that the defect held. A relaxation stops, often at its first step in the second functional, once it is predicted to gain under 4 meV more in the first or 8 meV in the second, and that gain is counted. One that runs out of steps may have up to 50 meV left. The size correction (after Kumagai and Oba) uses a static permittivity of 8.0.", "The remaining notes are on the crystal's structure and ground state.", "The measured crystal that matches it was made under high pressure, and may be only metastable at normal pressure.", "The gap in r²SCAN is typically 20 to 30% too narrow, by our tests."], "caution": "Some of these results are doubtful; see the notes after them.", "structure": {"origin_choice": 2, "cell": {"a": 8.248}, "sites": [["Mg", "16c", 0, 0, 0], ["Ge", "8b", 0.375, 0.375, 0.375], ["O", "32e", 0.2502, 0.2502, 0.2502]], "relaxed_in": "r²SCAN", "starting_structure": "a measured one from the Crystallography Open Database"}, "values": {"host_band_gap_eV": 5.22, "stable_charges": [1, 0, -1], "transition_levels": [{"charges": "+1/0", "above_valence_band_eV": 3.81, "below_conduction_band_eV": 1.41}, {"charges": "0/-1", "above_valence_band_eV": 4.54, "below_conduction_band_eV": 0.69}], "formation_energy_with_fermi_level_at_valence_band_top_eV": {"+1": -2.27, "0": 1.54, "-1": 6.08}, "formation_energy_with_fermi_level_in_mid_gap_eV": 0.34, "growth_for_these_energies": {"favours_the_defect": "most", "chemical_potentials_from_elements_at_0_K_eV": {"Sb": -0.41, "Ge": -1.67}, "in_equilibrium_with": ["solid MgO from the Materials Project", "solid Mg₄Sb₂O₉ from Alexandria", "solid MgSb₂O₄ from the Materials Project"]}, "unpaired_electrons": {"+1": 0, "0": 1, "-1": 0}, "capture_of_a_carrier": {"charge_before": 0, "captures": "hole", "zero_phonon_line_eV": 3.81, "relaxation_energy_eV": null, "mean_phonon_energy_meV": null, "huang_rhys_factor": null, "classical_barrier_to_nonradiative_capture_eV": null, "emission_peak_if_radiative_eV": null, "emission_width_at_300_K_eV": null}}, "ground_state": {"method": "r²SCAN", "program": "our DFT code", "energy_above_hull_meV_per_atom": 0, "magnetic_order": "none"}, "notes_on_the_results": {"notes": ["Aligned by the mean electrostatic potential, HSE06's valence-band top lies 0.84 eV below r²SCAN's, and its conduction-band bottom 0.25 eV above r²SCAN's, whose gap is 4.13 eV with the supercell's settings. Unless it is said below, a deep level stays put while those edges move, so its depth changes by that edge's shift.", "The formation energies and levels are from single points in our DFT code with r²SCAN, at the same k-point, on the structures that VASP relaxed: the perfect cell's and the defect's at charges of +1, 0 and −1. The elements' energies are our DFT code's too, as the chemical potentials are. The structures, the spins, the orbitals that decide which states count and the relaxation that follows a capture are VASP's. So are r²SCAN's own gap and band edges above, and the energy by which the perfect crystal traps a carrier, which therefore compares only roughly with the energies here.", "At a charge of +1, it has 4 O at 1.89 Å, where Ge had 4 O at 1.78 Å. At a charge of 0, with one unpaired electron and 90% of the atoms' spin on one Sb and four O, it has 4 O at 1.98 Å, where Ge had 4 O at 1.78 Å. At a charge of −1, it has 4 O at 2.09 Å, where Ge had 4 O at 1.78 Å.", "At a charge of 0 the defect can capture a hole from the valence-band top, which frees 3.81 eV. The energy that the atoms then give to phonons is too sensitive to the small forces that were left on the initial structure, so it isn't given, and nor is what follows from it. Any error in HSE06's gap passes into these energies. The hole is taken from its band's edge, though by this method it first traps itself in this crystal, by 0.64 eV, which would lower the zero-phonon line by as much.", "O₂ is taken as no richer than at 1000 K and 1 bar, and all else is at 0 K. With the Fermi level less than 2.27 eV above the valence-band top its energy is below zero, so it would form until it had pushed the Fermi level back.", "Only the nearest neighbours are listed, so longer bonds may be left out. HSE06 often makes so wide a gap too narrow, by a few tenths of an eV or, in the widest, by over 2 eV, so levels may lie further from one edge or both than is given, and one just inside the true gap may be missed. The edges' error also passes into the formation energies of charged states, and of those with a shallow or localised carrier.", "The remaining notes are on the crystal's structure and ground state.", "Learned potentials relaxed some other structures of this formula and put them higher, and DFT didn't calculate them, so one may still be lower."]}, "run_times": {"this_property": ["Our DFT code, r²SCAN single point, 5 runs: from 2 s (14 atoms, 4×4×4 k-mesh) to 4.0 min (84 atoms, 1 k-point, spin-polarised) on 4 vCPUs, summing to 7.7 min.", "Our DFT code, HSE06 single point (14 atoms, 4×4×4 k-mesh): 8 s on 16 vCPUs (AMD EPYC).", "Our DFT code, r²SCAN single point with band energies (14 atoms, 5×5×5 k-mesh, bands at 4 k-points): 2 s on 4 vCPUs (AMD EPYC).", "Our DFT code, r²SCAN DFPT Γ-point phonons, permittivity and Born charges with their ground state (14 atoms, 4×4×4 k-mesh, 4×4×4 k-mesh for the field's response in a reduced basis): 1.7 min on 16 vCPUs (Intel Xeon).", "pydefect, finite-size charge corrections, 9 runs: 2 s each on 4 vCPUs (Intel Xeon), summing to 18 s.", "Its runs, timed or not, include those on the perfect crystal, and any on an element, but not those behind its hull of competing phases."]}}